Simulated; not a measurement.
{"formula": "PdAgGa4", "space_group": "Fddd", "property": "optical response and colour of a metal", "method": {"name": "r²SCAN", "program": "dft", "known_error": "In our tests on 21 metals, its reflectance near 633 nm missed the measured one by 4 percentage points in the median, but by 19 to 28 in copper, TiN and AuAl₂, and in an earlier test by 38 in VN."}, "notes": ["The spectrum is that of independent particles, without local fields or spin–orbit coupling. The free electrons' damping isn't calculated, but taken as 0.1 eV. The transitions between bands are smeared by 0.1 eV, and their lifetimes, which would smooth peaks and dips, are left out.", "A reflectance is a flat surface's at normal incidence, and the colour is that of its mirror reflection in daylight. They and ε are means over polarisations. The film is free-standing and has that mean ε, and the sunlight is AM1.5G. The sphere is far smaller than the wavelength, and a value for a range is a mean over photon energy. The dip is the lowest clear local minimum from 390 to 750 nm, and its place is only rough.", "The lowest plasmon is taken as the first energy at which ε₁ rises through zero with an ε₂ under 2, or under 5 if that zero is sharp. The strongest peak of energy loss can lie far higher. Over 8 eV ε₁ often grazes zero, so the plasmon can be many eV wide, and another zero could have counted. Its energy hasn't been tested against measurement."], "values": {"unscreened_plasma_energy_of_free_electrons_eV": 7.15, "least_unscreened_plasma_energy_over_polarisations_eV": 6.7, "polarisation_of_plasmon_and_onset": "along b", "lowest_plasmon_eV": 13.88, "interband_onset_eV": null, "reflectance_percent": {"450 nm": 66, "550 nm": 70, "633 nm": 65, "650 nm": 65}, "permittivity_at_633_nm": {"ε1": -8.7, "ε2": 30}, "dip_in_reflectance": {"wavelength_nm": 720, "reflectance_percent": 63}, "interband_ε2": {"0.5 eV": 37, "0.75 eV": 25, "1 eV": 22, "1.25 eV": 24, "1.5 eV": 23, "2 eV": 29, "3 eV": 13, "5 eV": 4.8}, "plasmonic_quality_−ε1/ε2_at_633_nm": 0.29, "colour_CIELAB": {"L*": 87, "a*": -4, "b*": 2, "C*": 4}, "sunlight_absorbed_by_an_opaque_piece_percent": 29, "daylight_through_a_10_nm_film_percent": 15, "width_of_hyperbolic_range_eV": 0.0, "absorption_of_a_small_sphere_in_water_um2_per_um3": {"400 to 700 nm": 12, "700 to 1350 nm": 4.4}, "mean_interband_ε2_from_800_to_2500_nm": 25}, "structure": {"origin_choice": 2, "cell": {"a": 7.231, "b": 8.737, "c": 13.47}, "sites": [["Pd", "8a", 0.125, 0.125, 0.125], ["Ag", "8b", 0.125, 0.125, 0.625], ["Ga", "32h", 0.1194, 0.3712, 0.2315]], "relaxed_in": "r²SCAN", "starting_structure": "a calculated one from the Alexandria database"}, "ground_state": {"method": "r²SCAN", "program": "dft", "energy_above_hull_meV_per_atom": 60, "magnetic_order": "none"}, "notes_on_the_results": {"notes": ["The free electrons' plasma energy is 7.15 eV (7.1 along a, 7.6 along b and 6.7 along c). The plasmon is given for light polarised along b, where the crystal conducts best. With the transitions between bands, the lowest plasmon lies at 13.88 eV, where that polarisation's ε₁ rises through zero and ε₂, with the free electrons' part, is 0.91.", "Up to 8 eV, the mean ε₂ of the transitions between bands has a local peak of 29 at 2.0 eV. For light polarised along b, the ε₂ of the transitions between bands is already over 1 at 0.3 eV, the lowest energy that is looked at, so no onset is given. A clear window, in which it stays under 1 just above the plasmon, is looked for only where the plasmon lies under 5 eV.", "At 633 nm, depending on the polarisation, it reflects 65% along a, 68% along b and 64% along c, a contrast of 4 points.", "The absorption of a small sphere of it in water has no strong, clear peak between 0.5 and 5 eV, but rises to 111 μm² per μm³ by 5 eV. The sphere's plasmon needs ε₁ near −3.5 and a small ε₂."]}, "run_times": {"this_property": ["r²SCAN single point with independent-particle optics (12 atoms, 288 k-points, 144-point k-mesh for the optics, 165 bands, k·p interpolation between the k-points): 5.0 min on 4 vCPUs (Intel Xeon)."]}}